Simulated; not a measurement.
{"formula": "Ag5S2F2", "space_group": "C2/m", "property": "electric field gradients and quadrupole couplings", "method": {"name": "r²SCAN", "program": "dft", "known_error": "In our tests on 74 crystals, 83 quadrupole couplings of various elements lay typically 10% from the measured ones, and within 25% four times in five, though small ones can be far off."}, "notes": ["The gradients are for atoms at rest. Vzz is the tensor's principal value of largest size. A coupling is the size of eQVzz/h, for the isotope's tabulated quadrupole moment Q (Stone, IAEA, INDC(NDS)-0833, 2021). A site's number counts its element's sites in the structure's order."], "caution": "Some of these results are doubtful; see the notes after them.", "values": {"sites": {"Ag1": {"Vzz_1e21_V_per_m2": -16.3, "asymmetry": 0.2}, "Ag2": {"Vzz_1e21_V_per_m2": 7.14, "asymmetry": 0.73}, "Ag3": {"Vzz_1e21_V_per_m2": 6.04, "asymmetry": 0.32}, "S": {"Vzz_1e21_V_per_m2": 4.62, "asymmetry": 0.34, "Vzz_axis": "towards a neighbouring Ag", "isotope": "33S", "quadrupole_coupling_size_MHz": 7.75, "highest_NQR_line_MHz": 3.95}, "F": {"Vzz_1e21_V_per_m2": 5.86, "asymmetry": 0.24}}}, "structure": {"cell": {"a": 9.633, "b": 5.13, "c": 7.315, "beta": 115.98}, "sites": [["Ag", "2a", 0, 0, 0], ["Ag", "4i", 0.1192, 0, 0.4282], ["Ag", "4i", 0.3517, 0, 0.2108], ["S", "4i", 0.1554, 0, 0.8167], ["F", "4i", 0.3752, 0, 0.5623]], "relaxed_in": "r²SCAN", "starting_structure": "a calculated one from the Alexandria database"}, "ground_state": {"method": "r²SCAN", "program": "dft", "energy_above_hull_meV_per_atom": 13, "magnetic_order": "none"}, "notes_on_the_results": {"notes": ["By Löwdin's projections, S's p orbital along the axis of Vzz holds 1.53 electrons, and the two across it 1.63 each on average. These counts move charge from anions to cations, so they compare only between sites with like neighbours, and to about 0.03 electron. In our tests an imbalance of under 0.2 electron followed the gradient poorly.", "At Ag1, Ag2, Ag3 and F, a coarser mesh of k-points may change the gradient by up to a quarter, or by 0.04 × 10²¹ V/m² where it is small."]}, "run_times": {"this_property": ["r²SCAN single point with electric field gradients, 2 runs (9 atoms): 18 s (1,323 k-points) and 32 s (2,560 k-points) on 16 vCPUs (AMD EPYC).", "r²SCAN single point (9 atoms, 540 k-points): 13 s on 16 vCPUs (AMD EPYC).", "Together these used 17 vCPU-minutes."]}}